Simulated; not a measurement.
{"formula": "BaZnOSe", "space_group": "Cmcm", "property": "effective masses", "method": {"name": "r²SCAN without spin–orbit coupling or phonons, as the bare bands' conductivity masses, averaged over each edge's carriers at 300 K", "program": "The DFT code and BoltzTraP2 26.3.1", "known_error": "In our tests against HSE06 with spin–orbit coupling, r²SCAN's mean masses were 8% off for the electrons of 12 semiconductors and 13% off for the holes of nine, which were mostly too light."}, "notes": ["A carrier's mass is the harmonic mean over directions.", "The distance to the next band is the least at one k-point, among the states within 0.1 eV of the edge.", "The remaining notes are on the crystal's structure and ground state.", "The gap of an oxide of Zn, Cd, In or tetravalent Sn in r²SCAN is often half the real one."], "structure": {"cell": {"a": 4.082, "b": 13.255, "c": 6.187}, "sites": [["Ba", "4c", 0, 0.3977, 0.25], ["Zn", "4c", 0, 0.0932, 0.25], ["O", "4a", 0, 0, 0], ["Se", "4c", 0, 0.6934, 0.25]], "relaxed_in": "r²SCAN", "starting_structure": "a calculated one from the Open Quantum Materials Database"}, "values": {"electron_mass_mₑ": 0.27, "electron_masses_by_direction_mₑ": {"along a": 0.17, "along b": 0.31, "along c": 0.48}, "electron_density_of_states_mass_mₑ": 0.31, "effective_density_of_conduction_states_at_300_K_per_cm3": 4.4e+18, "conduction_bottom_at": "Γ", "distance_to_the_next_conduction_band_eV": 0.92, "hole_mass_mₑ": 0.75, "hole_masses_by_direction_mₑ": {"along c": 0.36, "along b": 1.5, "along a": 1.9}, "hole_density_of_states_mass_mₑ": 0.94, "effective_density_of_valence_states_at_300_K_per_cm3": 2.3e+19, "valence_top_at": "Γ", "distance_to_the_next_valence_band_eV": 0.3}, "ground_state": {"method": "r²SCAN", "program": "dft", "energy_above_hull_meV_per_atom": 25, "magnetic_order": "none"}, "run_times": {"this_property": ["r²SCAN single point with band energies, 3 runs (8 atoms, 72 k-points): from 12 s (bands at 70 k-points) to 24 s (bands at 135 k-points) on 4 vCPUs (AMD EPYC), summing to 51 s.", "r²SCAN single point with band energies, 3 runs (8 atoms, 72 k-points): from 8 s (bands at 320 k-points) to 10 s (bands at 234 k-points) on 16 vCPUs (AMD EPYC), summing to 26 s.", "BoltzTraP2, band interpolation and Boltzmann transport (8 atoms, 3 bands, 532 irreducible k-points): 27 s on 4 vCPUs (AMD EPYC).", "Together these used 12 vCPU-minutes."]}}